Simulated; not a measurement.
{"formula": "Na3LaPu2Se6", "space_group": "C2/m", "property": "refractive index and optical absorption", "method": {"name": "r²SCAN+rVV10 by independent particles, moved to HSE06's gap, without excitons, local fields, phonons or spin–orbit coupling", "program": "dft", "known_error": "We have no test on magnets, and in our tests on 54 other crystals with direct gaps over 1.2 eV, it missed the refractive index measured below the gap by 3% on average."}, "notes": ["Spin–orbit coupling, which is left out, splits a partly filled f shell, and may change the gap and this spectrum markedly.", "The onsets share the error of HSE06's gap. We have no test on such magnets, and in our tests on four magnetic dioxides of actinides HSE06 missed the measured gap by 0.3 eV on average.", "The remaining notes are on the crystal's structure and ground state.", "A partly filled 5f shell has several states in r²SCAN, and a calculation can end in one that is up to 0.1 eV per atom above the lowest, with another gap and another ranking of the magnetic orders.", "r²SCAN puts the filled 5f levels of plutonium too high and the empty ones too low, so the real gap may be much wider than r²SCAN's.", "r²SCAN+rVV10 can choose the wrong magnetic order, or give one to a crystal that really has none."], "caution": "The crystal's structure or ground state is in some doubt; see the notes after the results.", "values": {"refractive_index_at_long_wavelengths": 2.3, "electronic_permittivity": 5.31, "refractive_index_at_589_nm": 2.46, "refractive_index_at_589_nm_by_polarisation": {"nearly perpendicular to the ab plane": 2.27, "at 5° from a": 2.53, "along b": 2.56}, "birefringence_at_long_wavelengths": 0.202, "birefringence_at_589_nm": 0.294, "abbe_number": null, "onset_of_direct_absorption_at_1_per_μm_eV": 2.49, "onset_above_band_gap_eV": 0.61, "onset_of_direct_absorption_at_10_per_μm_eV": 3.55, "direct_absorption_at_589_nm_per_μm": 0, "efficiency_of_an_ideal_solar_cell_0.5_μm_thick_by_direct_absorption_percent": 9.8}, "structure": {"cell": {"a": 7.424, "b": 12.772, "c": 7.25, "beta": 109.86}, "sites": [["Na", "2a", 0, 0, 0], ["Na", "4g", 0, 0.334, 0], ["La", "2d", 0, 0.5, 0.5], ["Pu", "4h", 0, 0.1668, 0.5], ["Se", "4i", 0.2397, 0, 0.7389], ["Se", "8j", 0.2491, 0.3299, 0.7383]], "relaxed_in": "r²SCAN+rVV10", "starting_structure": "a calculated one from the Alexandria database"}, "ground_state": {"method": "r²SCAN+rVV10", "program": "dft", "energy_above_hull_meV_per_atom": 1, "magnetic_order": "ferromagnetic", "kind_of_order_is_decided_in_this_method": false}, "notes_on_the_results": {"notes": ["Every transition is moved up by 1.59 eV, which makes the least direct gap 2.23 eV, as in HSE06. The band gap in HSE06 is 1.88 eV, and without phonons nothing is absorbed between the two.", "The transition across r²SCAN+rVV10's least direct gap, at Γ, is forbidden or nearly so: its Kane energy 2|p|²/m is under 0.01 eV. The first transition at that point whose mean Kane energy is 1 eV or more lies 1.81 eV higher.", "The polarisations' onsets lie close together: their spread, from where one reaches 1 per μm to where all do, is 0.06 eV.", "Up to 9 eV, the mean ε₂, smoothed by 0.1 eV, has 5 peaks, of which the lowest in energy and the most prominent are 0.89 at 2.7 eV, 3.8 at 4.1 eV, 6.3 at 5.5 eV and 8.4 at 8.6 eV.", "The mean index rises by 0.2298 from 656 to 486 nm, for an Abbe number of 6.3, which doesn't count, since the crystal absorbs at or near those wavelengths.", "Sunlight (AM1.5G) offers 17.4 mA/cm² above the band gap of 1.88 eV, of which a film 500 nm thick on a mirror, with no reflection at its front, absorbs 6.8 by direct transitions. With only the radiative loss of a perfect absorber with that gap, a film's efficiency would be 9.8%. With so indirect a gap a real film also absorbs with a phonon's help, as silicon does, and could be far more efficient. That is as uncertain as the absorption near the edge.", "The shift exceeds the gap that it corrects, so the strength of the absorption near the edge is uncertain. Where that absorption is strong, the index is uncertain too, even at long wavelengths. In a magnet one shift for all transitions is crude, and those within an ion's own shell, which colour many such crystals, are missing. With Pu, spin–orbit coupling could lower the edge by anything from almost nothing to about 1.2 eV, and no value from this spectrum is corrected for that. If p, d or f levels of Pu form a band edge, spin–orbit coupling mixes them, which can brighten a weak or forbidden transition, though not one that parity forbids. r²SCAN+rVV10 misplaces the f levels of La and Pu, so the transitions from or to them are unreliable.", "The remaining notes are on the crystal's structure and ground state.", "The ground state's moments on plutonium are the spins alone, without the orbital moments that spin–orbit coupling brings. The real moments on plutonium, and their order, may be quite different, or they may vanish.", "The magnetic order is undecided, since the lowest states are too close to rank with confidence.", "The gap depends on the order: in r²SCAN+rVV10 and on the same k-points, another state, with opposed spins and no net moment, has a gap that is 0.28 eV wider."]}, "run_times": {"this_property": ["HSE06 single point with band energies, 2 runs (12 atoms, 3×3×3 k-mesh, bands at 6 k-points, spin-polarised): 5.9 to 9.0 min each on 16 vCPUs.", "PBEsol+U single point, 2 runs (12 atoms, 8 k-points, spin-polarised): 14 to 36 s each on 4 vCPUs (Intel Xeon).", "PBEsol+U search for the lowest filling of the orbitals (12 atoms, 8 k-points, spin-polarised, light settings): 1.9 min on 4 vCPUs (Intel Xeon).", "r²SCAN+rVV10 single point with independent-particle optics, 2 runs (12 atoms, 120 k-points, spin-polarised): 2.6 min (1 k-point for the optics, 55 empty bands) and 11 min (95 empty bands, k·p interpolation between the k-points) on 16 vCPUs (Intel Xeon).", "Together these used 7.9 vCPU-hours."]}}